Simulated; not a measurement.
{"formula": "Y4Mo2Ga3C3", "space_group": "C2/c", "property": "orbital make-up of the electronic states", "method": {"name": "r²SCAN, with Löwdin's projections of the states", "program": "our DFT code", "known_error": "In our tests on 61 crystals, our DFT code and VASP agreed within 0.05 eV on a centre and 1 point on a share nine times in ten, but another choice of orbitals often changes a share by 10 to 60% of itself, and typically moves a centre by 0.1 eV, or by 0.3 for an early metal's d and 0.7 for a metal's p."}, "notes": ["Our DFT code projects the states on free atoms' orbitals, made orthogonal by Löwdin's method, and our own script averages over energy, so counts and shares are approximate.", "A shell's centre is the mean energy of the middle 80% of its filled states, over all its element's atoms, and its marks are the means around their 10% and 90% points. Its count includes its share of the bonds, so a formally empty shell has one too.", "Energies are from the Fermi level, and states are counted down to −17 eV. A shell may have gaps between its marks, so its centre is a mean and needn't be a level. Weight in a distant band can pull a mark far out, and the centre too.", "Densities of states are of both spins, and are converged to about 5%, except beside narrow peaks and in dips. Those at the Fermi level are averaged over about 0.1 eV, so beside a steep edge they take in its tail.", "The rest of the states lies in shells that aren't named, such as most elements' outer s, or in no orbital, as between the atoms. Most metals' empty p shells aren't projected on, so their neighbours' counts and shares take in part of that weight.", "The d shell of Y is wide enough to take in part of the neighbours' states, so its weight in the filled states and at the Fermi level can be too high."], "structure": {"cell": {"a": 10.214, "b": 5.978, "c": 14.127, "beta": 105}, "sites": [["Y", "8f", 0.1202, 0.0712, 0.1046], ["Y", "8f", 0.2067, 0.0907, 0.3953], ["Mo", "8f", 0.0633, 0.412, 0.9293], ["Ga", "4e", 0, 0.827, 0.25], ["Ga", "8f", 0.1224, 0.4596, 0.2456], ["C", "4c", 0.25, 0.25, 0], ["C", "8f", 0.0744, 0.2754, 0.4999]], "relaxed_in": "r²SCAN", "starting_structure": "a calculated one from the Open Quantum Materials Database"}, "values": {"filled_shells": {"Y 4d": {"electrons_per_atom": 2.0, "centre_eV": null, "lower_mark_eV": null, "upper_mark_eV": -0.5}, "Mo 4d": {"electrons_per_atom": 5.0, "centre_eV": -2.83, "lower_mark_eV": null, "upper_mark_eV": -0.6}, "Ga 4s": {"electrons_per_atom": 1.1, "centre_eV": -6.27, "lower_mark_eV": -8.8, "upper_mark_eV": -2.7}, "Ga 4p": {"electrons_per_atom": 2.2, "centre_eV": -2.42, "lower_mark_eV": null, "upper_mark_eV": -0.6}, "C 2p": {"electrons_per_atom": 3.2, "centre_eV": -3.23, "lower_mark_eV": -4.4, "upper_mark_eV": -1.5}}, "states_at_the_fermi_level_per_eV_per_atom": 0.44, "mean_states_per_eV_per_atom_in_ranges_from_the_fermi_level": {"−1.5 to 0 eV": 0.53, "−0.3 to 0 eV": 0.45, "0 to 0.3 eV": 0.43, "0 to 1.5 eV": 0.41}, "shares_at_the_fermi_level_percent": {"Y 4d": 35, "Mo 4d": 33, "Ga 4p": 16, "C 2p": 10, "Ga 4s": 2, "the rest": 4}, "states_at_the_fermi_level_per_eV_per_atom_of_its_element": {"Y 4d": 0.46, "Mo 4d": 0.87, "Ga 4s": 0.029, "Ga 4p": 0.28, "C 2p": 0.18}}, "ground_state": {"method": "r²SCAN", "program": "our DFT code", "energy_above_hull_meV_per_atom": 32, "magnetic_order": "none"}, "notes_on_the_results": {"notes": ["Part of Y 4d lies far down, among the s bands, which pull its lower mark down to −8.1 eV, and can pull its centre too, which comes out at −2.58 eV, so neither is given as a value.", "Part of Mo 4d lies far down, among the s bands, which pull its lower mark down to −6.7 eV, so that isn't given as a value.", "Part of Ga 4p lies far down, among the s bands, which pull its lower mark down to −6.6 eV, so that isn't given as a value.", "Within 1.5 eV of the Fermi level the density of states, per eV and atom and averaged over about 0.1 eV, is highest (0.74) at −1.40 eV. Within 1.5 eV of the Fermi level it is lowest (0.21) at +0.70 eV."]}, "run_times": {"this_property": ["Our DFT code, r²SCAN single point with density of states (24 atoms, 7×7×7 k-mesh, 13×13×13 k-mesh for the density of states): 4.1 min on 16 vCPUs (AMD EPYC)."]}}